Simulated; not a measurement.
{"formula": "Sc2Co5SiB2", "space_group": "P4/mbm", "property": "electric field gradients and quadrupole couplings", "method": {"name": "r²SCAN", "program": "dft", "known_error": "In our tests on 74 crystals, none a known magnet or with a U, 83 quadrupole couplings lay typically 10% from the measured ones, but small ones can be far off, and in four salts with nearly degenerate d orbitals Fe's Mössbauer splittings were mostly 1.6 to 3 times too large."}, "notes": ["The gradients are for atoms at rest. Vzz is the tensor's principal value of largest size. A coupling is the size of eQVzz/h, for the isotope's tabulated quadrupole moment Q (Stone, IAEA, INDC(NDS)-0833, 2021). A site's number counts its element's sites in the structure's order.", "At Sc, Co1, Co2 and Si, a coarser mesh of k-points may change the gradient by up to a quarter, or by 0.04 × 10²¹ V/m² where it is small.", "The gradients are those of the magnetic state, whose order, uneven filling of the orbitals or slight distortion can give a site a gradient or an asymmetry that the structure's symmetry forbids. Where it makes a site's atoms differ, the largest is given. An NQR line leaves out the hyperfine field of that order, which would split it."], "caution": "Some of these results are doubtful; see the notes after them.", "values": {"sites": {"Sc": {"Vzz_1e21_V_per_m2": -3.05, "asymmetry": 0.36, "isotope": "45Sc", "quadrupole_coupling_size_MHz": 16.2, "highest_NQR_line_MHz": 3.43}, "Co1": {"Vzz_1e21_V_per_m2": 4.07, "asymmetry": 0.61, "isotope": "59Co", "quadrupole_coupling_size_MHz": 41.4, "highest_NQR_line_MHz": 8.51}, "Co2": {"Vzz_1e21_V_per_m2": 2.32, "asymmetry": 0.74, "isotope": "59Co", "quadrupole_coupling_size_MHz": 23.6, "highest_NQR_line_MHz": 4.75}, "Si": {"Vzz_1e21_V_per_m2": 2.83, "asymmetry": 0.0}, "B": {"Vzz_1e21_V_per_m2": 0.09, "asymmetry": 0.9, "Vzz_axis": "at right angles to c", "isotope": "11B", "quadrupole_coupling_size_MHz": 0.091, "highest_NQR_line_MHz": 0.051}}}, "structure": {"cell": {"a": 8.634, "c": 2.883}, "sites": [["Sc", "4g", 0.176, 0.676, 0], ["Co", "2c", 0, 0.5, 0.5], ["Co", "8j", 0.0682, 0.2164, 0.5], ["Si", "2a", 0, 0, 0], ["B", "4g", 0.3788, 0.8788, 0]], "relaxed_in": "r²SCAN", "starting_structure": "a calculated one from the Alexandria database"}, "ground_state": {"method": "r²SCAN", "program": "dft", "energy_above_hull_meV_per_atom": 0, "magnetic_order": "ferromagnetic", "kind_of_order_is_decided_in_this_method": false}, "notes_on_the_results": {"notes": ["By Löwdin's projections, B's p orbital along the axis of Vzz holds 0.95 electrons, and the two across it 0.95 each on average. These counts move charge from anions to cations, so they compare only between sites with like neighbours, and to about 0.03 electron. In our tests an imbalance of under 0.2 electron followed the gradient poorly.", "Where the asymmetry is near 1, Vzz's sign and axis say little.", "The remaining notes are on the crystal's structure and ground state.", "The magnetic order is undecided, since the lowest states are too close to rank with confidence. DFT often gives a metal weak moments that the real one lacks, so this one's may not be real."]}, "run_times": {"this_property": ["r²SCAN single point with electric field gradients, 2 runs (20 atoms, spin-polarised): 57 s (384 k-points) and 1.9 min (864 k-points) on 16 vCPUs (AMD EPYC).", "r²SCAN single point (20 atoms, 384 k-points, spin-polarised): 75 s on 16 vCPUs (AMD EPYC).", "Together these used 65 vCPU-minutes."]}}